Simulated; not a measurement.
{"formula": "Y2IrO6", "space_group": "P4_2/mnm", "property": "Bader charges", "method": {"name": "r²SCAN, with Bader's analysis of the density", "program": "our DFT code", "known_error": "In our tests on over 100 crystals, our DFT code's and VASP's mean charges of an element differed by 0.01 e in the median, and by about 0.3 e at most, in perchlorates, where our DFT code's match a calculation with all the electrons."}, "notes": ["A Bader charge is not an oxidation state: in a salt it's usually smaller, and in an alloy it also counts how the atoms share the space.", "Our own script averages the atoms' charges, and gives any maximum of the density on a bond between two like atoms of a non-metal or metalloid to those atoms.", "The values leave out spin–orbit coupling.", "The remaining notes are on the crystal's structure and ground state.", "With spin–orbit coupling a gap in r²SCAN is usually too narrow, so it needn't be nearer the real one than the gap without.", "The magnetic orders were compared without spin–orbit coupling, which is strong on Ir, and can change which is lowest.", "r²SCAN can choose the wrong magnetic order, or give one to a crystal that really has none."], "caution": "The crystal's structure or ground state is in some doubt; see the notes after the results.", "values": {"mean_charges_e": {"Y": 2.27, "Ir": 2.36, "O": -1.15}, "mean_basin_volumes_Å3": {"Y": 12.6, "Ir": 10.6, "O": 14.2}}, "structure": {"cell": {"a": 4.944, "c": 9.927}, "sites": [["Y", "4e", 0, 0, 0.3318], ["Ir", "2a", 0, 0, 0], ["O", "4f", 0.2755, 0.2755, 0], ["O", "8j", 0.3155, 0.3155, 0.3552]], "relaxed_in": "r²SCAN", "starting_structure": "a calculated one from the Alexandria database"}, "ground_state": {"method": "r²SCAN", "program": "our DFT code", "energy_above_hull_meV_per_atom": 74, "magnetic_order": "antiferromagnetic"}, "notes_on_the_results": {"notes": ["The remaining notes are on the crystal's structure and ground state.", "Another structure of this formula, one from Alexandria in space group P2_1/c, lies 36 meV per atom below the crystal.", "The ground state's band edges weren't searched for again with spin–orbit coupling, so its gap with that may be too wide.", "Without a U, the gap in r²SCAN of a compound with moments on an open d shell can be several times too narrow."]}, "run_times": {"this_property": ["Our DFT code, r²SCAN single point with Bader charges (36 atoms, 90 k-points, spin-polarised): 33 s on 16 vCPUs (AMD EPYC)."]}}